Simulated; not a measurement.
{"formula": "Na2InCrF8", "space_group": "Cmmm", "property": "electric field gradients and quadrupole couplings", "method": {"name": "r²SCAN+U (U = 1 eV on Cr)", "program": "dft", "known_error": "In our tests on 74 crystals, none a known magnet or with a U, 83 quadrupole couplings lay typically 10% from the measured ones, but small ones can be far off, and in four salts with nearly degenerate d orbitals Fe's Mössbauer splittings were mostly 1.6 to 3 times too large."}, "notes": ["The gradients are for atoms at rest. Vzz is the tensor's principal value of largest size. A coupling is the size of eQVzz/h, for the isotope's tabulated quadrupole moment Q (Stone, IAEA, INDC(NDS)-0833, 2021). A site's number counts its element's sites in the structure's order.", "Spin–orbit coupling is left out, which can move the gradients at and beside In. In our tests it moved some heavy elements' by next to nothing, and Bi's in Bi₂Se₃ by over half.", "The gradients are those of the magnetic state, whose order, uneven filling of the orbitals or slight distortion can give a site a gradient or an asymmetry that the structure's symmetry forbids. Where it makes a site's atoms differ, the largest is given. An NQR line leaves out the hyperfine field of that order, which would split it.", "The remaining notes are on the crystal's structure and ground state.", "In our tests on five chlorides and bromides, the gap in r²SCAN with a U was up to 1.5 eV too narrow. We have tested no fluoride, whose gap may be several eV too narrow.", "r²SCAN+U can choose the wrong magnetic order, or give one to a crystal that really has none."], "caution": "Some of these results are doubtful; see the notes after them.", "structure": {"cell": {"a": 6.939, "b": 7.164, "c": 6.45}, "sites": [["Na", "4k", 0, 0, 0.2608], ["In", "2b", 0.5, 0, 0], ["Cr", "2c", 0.5, 0, 0.5], ["F", "4g", 0.2107, 0, 0], ["F", "4h", 0.2301, 0, 0.5], ["F", "8n", 0, 0.3228, 0.2691]], "relaxed_in": "r²SCAN+U (U = 1 eV on Cr)", "starting_structure": "a calculated one from the Alexandria database"}, "values": {"sites": {"Na": {"Vzz_1e21_V_per_m2": 0.72, "asymmetry": 0.51, "isotope": "23Na", "quadrupole_coupling_size_MHz": 1.8, "highest_NQR_line_MHz": 0.939}, "In": {"Vzz_1e21_V_per_m2": 15.9, "asymmetry": 0.89, "Vzz_axis": "along b", "isotope": "115In", "quadrupole_coupling_size_MHz": 296, "highest_NQR_line_MHz": 46.0}, "Cr": {"Vzz_1e21_V_per_m2": -6.98, "asymmetry": 0.27, "isotope": "53Cr", "quadrupole_coupling_size_MHz": 25.3, "highest_NQR_line_MHz": 12.8}, "F1": {"Vzz_1e21_V_per_m2": 9.85, "asymmetry": 0.04}, "F2": {"Vzz_1e21_V_per_m2": 9.18, "asymmetry": 0.11}, "F3": {"Vzz_1e21_V_per_m2": -8.55, "asymmetry": 0.87}}}, "ground_state": {"method": "r²SCAN+U", "program": "dft", "energy_above_hull_meV_per_atom": 27, "magnetic_order": "ferromagnetic", "kind_of_order_is_decided_in_this_method": false}, "notes_on_the_results": {"notes": ["By Löwdin's projections, In's p orbital along the axis of Vzz holds 0.28 electrons, and the two across it 0.34 each on average. These counts move charge from anions to cations, so they compare only between sites with like neighbours, and to about 0.03 electron. In our tests an imbalance of under 0.2 electron followed the gradient poorly.", "Where the asymmetry is near 1, Vzz's sign and axis say little.", "The remaining notes are on the crystal's structure and ground state.", "The magnetic order is undecided, since the lowest states are too close to rank with confidence.", "The gap depends on the order: in r²SCAN+U and on the same k-points, another state, with opposed spins and no net moment, has a gap that is 0.10 eV wider."]}, "run_times": {"this_property": ["r²SCAN+U single point with electric field gradients (12 atoms, 256 k-points, spin-polarised): 38 s on 4 vCPUs (Intel Xeon).", "r²SCAN+U single point (12 atoms, 256 k-points, spin-polarised): 56 s on 4 vCPUs (Intel Xeon).", "Together these used 6.3 vCPU-minutes."]}}